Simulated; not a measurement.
{"formula": "BaCa2WN4", "space_group": "Pmn2_1", "property": "orbital make-up of the electronic states", "method": {"name": "r²SCAN, with Löwdin's projections of the states", "program": "our DFT code", "known_error": "In our tests on 61 crystals, our DFT code and VASP agreed within 0.05 eV on a centre and 1 point on a share nine times in ten, but another choice of orbitals often changes a share by 10 to 60% of itself, and typically moves a centre by 0.1 eV, or by 0.3 for an early metal's d and 0.7 for a metal's p."}, "notes": ["Our DFT code projects the states on free atoms' orbitals, made orthogonal by Löwdin's method, and our own script averages over energy, so counts and shares are approximate.", "A shell's centre is the mean energy of the middle 80% of its filled states, over all its element's atoms, and its marks are the means around their 10% and 90% points. Its count includes its share of the bonds, so a formally empty shell has one too.", "What a shell has below the lowest energy that is counted, as in the 2s bands of N, O and F, is left out, so its count can be short.", "Energies are from the valence-band top, and states are counted down to −12 eV, or −17 for Ba 5p. A shell may have gaps between its marks, so its centre is a mean and needn't be a level. Weight in a distant band can pull a mark far out, and the centre too.", "The shares of the highest filled and the lowest empty state are means over any states that are degenerate with them. Those within 0.3 eV can differ, since a flatter band nearby can outweigh that state.", "The rest of the states lies in shells that aren't named, such as most elements' outer s, or in no orbital, as between the atoms. At the lowest empty state it is so large that the named shells are a poor description. Most metals' empty p shells aren't projected on, so their neighbours' counts and shares take in part of that weight.", "The empty d shells of Ba and Ca are projected on for the shares, and not for the counts.", "The d shells of Ba and Ca are wide enough to take in part of the neighbours' states, so their weight in the filled states can be too high.", "These states are calculated without spin–orbit coupling, which would split Ba 5p and W 5d.", "The remaining notes are on the crystal's structure and ground state.", "The gap in r²SCAN is typically 20 to 30% too narrow, by our tests."], "values": {"filled_shells": {"Ba 5p": {"electrons_per_atom": 5.9, "centre_eV": -11.78, "lower_mark_eV": -13.4, "upper_mark_eV": -10.9}, "W 5d": {"electrons_per_atom": 3.7, "centre_eV": -3.09, "lower_mark_eV": -4.9, "upper_mark_eV": -2.8}, "N 2p": {"electrons_per_atom": 4.5, "centre_eV": -1.72, "lower_mark_eV": -3.2, "upper_mark_eV": -0.4}}, "shares_within_0.3_eV_of_the_valence_band_top_percent": {"N 2p": 87, "Ca 3d": 6, "Ba 5d": 3, "the rest": 4}, "shares_within_0.3_eV_of_the_conduction_band_bottom_percent": {"Ba 5d": 31, "Ca 3d": 27, "W 5d": 14, "N 2p": 9, "the rest": 19}, "shares_of_the_highest_filled_state_percent": {"N 2p": 89, "Ca 3d": 5, "Ba 5d": 1, "the rest": 5}, "shares_of_the_lowest_empty_state_percent": {"Ca 3d": 3, "N 2p": 1, "Ba 5d": 1, "the rest": 95}}, "structure": {"cell": {"a": 7.958, "b": 6.322, "c": 5.859}, "sites": [["Ba", "2a", 0, 0.1558, 0], ["Ca", "4b", 0.2452, 0.3281, 0.4891], ["W", "2a", 0, 0.8058, 0.4744], ["N", "2a", 0, 0.102, 0.5149], ["N", "2a", 0, 0.766, 0.1588], ["N", "4b", 0.195, 0.6808, 0.5943]], "relaxed_in": "r²SCAN", "starting_structure": "a calculated one from the Alexandria database"}, "ground_state": {"method": "r²SCAN", "program": "our DFT code", "energy_above_hull_meV_per_atom": 44, "magnetic_order": "none"}, "notes_on_the_results": {"notes": ["The highest energy at which Ba 5p holds most of the states is −11.14 eV, and the next band begins 7.60 eV above that.", "The remaining notes are on the crystal's structure and ground state.", "The crystal lies 44 meV per atom above another structure of this formula, one from the Materials Project in space group Pbca."]}, "run_times": {"this_property": ["Our DFT code, r²SCAN single point with density of states, 2 runs (16 atoms, 80 k-points, 630-point k-mesh for the density of states): 38 to 45 s each on 16 vCPUs (AMD EPYC).", "Of these, the runs added for the analysis of the shells (methods run: r²SCAN) used 10 vCPU-minutes.", "Of these, the runs added for the analysis of the band edges (methods run: r²SCAN) used 12 vCPU-minutes.", "A calculation may also rest on runs that weren't added for it."]}}